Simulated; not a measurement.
{"formula": "YSnTe", "space_group": "P4/nmm", "property": "band gap", "method": {"name": "HSE06, without phonons or spin–orbit coupling, but for the values that name the coupling", "program": "dft", "known_error": "In our tests HSE06 closed several narrow gaps, of up to 0.3 eV, and an optical one of 0.75 eV. A zero can also be false where the real crystal has a lower symmetry."}, "notes": ["The calculation keeps the crystal's symmetry, so it could miss a gap that needs orbitals or charges to order, or atoms to pair."], "values": {"band_gap_eV": 0.0, "band_gap_with_spin_orbit_eV": 0.0}, "structure": {"origin_choice": 2, "cell": {"a": 4.193, "c": 9.513}, "sites": [["Y", "2c", 0.25, 0.25, 0.2792], ["Sn", "2a", 0.75, 0.25, 0], ["Te", "2c", 0.25, 0.25, 0.6222]], "relaxed_in": "r²SCAN+rVV10", "starting_structure": "a calculated one from the Alexandria database"}, "ground_state": {"method": "r²SCAN+rVV10", "program": "dft", "energy_above_hull_meV_per_atom": 22, "band_gap_eV": 0.0, "band_gap_with_spin_orbit_eV": 0.0, "magnetic_order": "none"}, "notes_on_the_results": {"notes": ["When HSE06 is made self-consistent with spin–orbit coupling, there is still no gap."]}, "run_times": {"this_property": ["HSE06 single point with band energies (6 atoms, 147 k-points, bands at 9 k-points): 25 s on 16 vCPUs (AMD EPYC).", "r²SCAN+SOC single point with band energies (6 atoms, 192 k-points, with a search for the band edges over many further k-points): 10 s on 16 vCPUs (AMD EPYC).", "HSE06+SOC single point with band energies (6 atoms, 147 k-points, bands at 3 k-points): 3.4 min on 16 vCPUs (AMD EPYC).", "r²SCAN single point, 2 runs (6 atoms): 7 s (64 k-points) and 10 s (576 k-points) on 4 vCPUs (AMD EPYC).", "r²SCAN single point with band energies (6 atoms, 256 k-points, bands at 144 k-points): 19 s on 4 vCPUs (AMD EPYC).", "Together these used 67 vCPU-minutes."]}}